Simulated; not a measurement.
{"formula": "Tl2AgBr3Cl", "space_group": "Amm2", "property": "orbital make-up of the electronic states", "method": {"name": "r²SCAN+rVV10, with Löwdin's projections of the states", "program": "our DFT code", "known_error": "In our tests on 61 crystals, our DFT code and VASP agreed within 0.05 eV on a centre and 1 point on a share nine times in ten, but another choice of orbitals often changes a share by 10 to 60% of itself, and typically moves a centre by 0.1 eV, or by 0.3 for an early metal's d and 0.7 for a metal's p."}, "notes": ["Our DFT code projects the states on free atoms' orbitals, made orthogonal by Löwdin's method, and our own script averages over energy, so counts and shares are approximate.", "A shell's centre is the mean energy of the middle 80% of its filled states, over all its element's atoms, and its marks are the means around their 10% and 90% points. Its count includes its share of the bonds, so a formally empty shell has one too.", "The shares of the highest filled and the lowest empty state are means over any states that are degenerate with them. Those within 0.3 eV can differ, since a flatter band nearby can outweigh that state.", "The rest of the states lies in shells that aren't named, such as most elements' outer s, or in no orbital, as between the atoms. Most metals' empty p shells aren't projected on, so their neighbours' counts and shares take in part of that weight.", "These states are calculated without spin–orbit coupling, which would split Br 4p and Tl 6p.", "The remaining notes are on the crystal's structure and ground state.", "r²SCAN+rVV10 can choose the wrong magnetic order, or give one to a crystal that really has none."], "caution": "The crystal's structure or ground state is in some doubt; see the notes after the results.", "values": {"filled_shells": {"Tl 6s": {"electrons_per_atom": 2.0, "centre_eV": -3.57, "lower_mark_eV": -5.2, "upper_mark_eV": -0.7}, "Tl 6p": {"electrons_per_atom": 0.8, "centre_eV": null, "lower_mark_eV": null, "upper_mark_eV": -1.5}, "Ag 4d": {"electrons_per_atom": 9.6, "centre_eV": -3.93, "lower_mark_eV": -5.0, "upper_mark_eV": -2.2}, "Br 4p": {"electrons_per_atom": 5.3, "centre_eV": -2.11, "lower_mark_eV": -4.4, "upper_mark_eV": -0.8}, "Cl 3p": {"electrons_per_atom": 5.4, "centre_eV": -2.63, "lower_mark_eV": -4.8, "upper_mark_eV": -1.1}}, "shares_within_0.3_eV_of_the_valence_band_top_percent": {"Br 4p": 59, "Ag 4d": 20, "Cl 3p": 13, "Tl 6s": 5, "Tl 6p": 1, "the rest": 1}, "shares_within_0.3_eV_of_the_conduction_band_bottom_percent": {"Br 4p": 57, "Ag 4d": 27, "Cl 3p": 13, "Tl 6p": 1, "the rest": 1}, "shares_of_the_highest_filled_state_percent": {"Br 4p": 48, "Tl 6s": 38, "Cl 3p": 10, "Ag 4d": 4}, "shares_of_the_lowest_empty_state_percent": {"Br 4p": 55, "Ag 4d": 28, "Cl 3p": 13, "Tl 6p": 1, "the rest": 2}}, "structure": {"cell": {"a": 4.15, "b": 10.316, "c": 10.708}, "sites": [["Tl", "4d", 0, 0.2406, 0], ["Ag", "2b", 0.5, 0, 0.2519], ["Br", "2b", 0.5, 0, 0.491], ["Br", "4e", 0.5, 0.2504, 0.2509], ["Cl", "2b", 0.5, 0, 0.0222]], "relaxed_in": "r²SCAN+rVV10", "starting_structure": "a calculated one from the Open Quantum Materials Database"}, "ground_state": {"method": "r²SCAN+rVV10", "program": "our DFT code", "energy_above_hull_meV_per_atom": 72, "magnetic_order": "antiferromagnetic"}, "notes_on_the_results": {"notes": ["Part of Tl 6p lies far down, among the s bands, which pull its lower mark down to −14.7 eV, and can pull its centre too, which comes out at −4.80 eV, so neither is given as a value.", "Energies are from the valence-band top, and states are counted down to −12 eV, or −17 for Tl 6s, Tl 6p, Br 4p and Cl 3p. A shell may have gaps between its marks, so its centre is a mean and needn't be a level. Weight in a distant band can pull a mark far out, and the centre too.", "The remaining notes are on the crystal's structure and ground state.", "In r²SCAN+rVV10, a gap as narrow as this crystal's is often half the real one, or less."]}, "run_times": {"this_property": ["Our DFT code, r²SCAN+rVV10 single point with density of states (14 atoms, 5×5×5 k-mesh, 9×9×9 k-mesh for the density of states, spin-polarised): 2.2 min on 16 vCPUs (Intel Xeon)."]}}